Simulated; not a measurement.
{"formula": "BaPtH6", "space_group": "R-3m", "property": "band gap", "method": {"name": "HSE06, without phonons or spin–orbit coupling, but for the values that name the coupling", "program": "dft", "known_error": "In our tests on nine compounds of Pd, Pt or Ir without moments, none an oxide, fluoride or chloride, HSE06 missed the measured gap by 0.3 eV on average, either way."}, "notes": ["The change that spin–orbit coupling makes to the gap is from HSE06 made self-consistent with it.", "Coordinates of k are in the reciprocal axes of the conventional cell."], "structure": {"cell": {"a": 5.09, "c": 12.768}, "sites": [["Ba", "3a", 0, 0, 0], ["Pt", "3b", 0, 0, 0.5], ["H", "18h", 0.154, 0.846, 0.4288]], "relaxed_in": "r²SCAN", "starting_structure": "a calculated one, made by putting other elements into a structure from the Materials Project or the Crystallography Open Database and relaxing it with the learned potential PET-OMat"}, "values": {"band_gap_eV": 3.92, "gap_type": "indirect", "valence_top_at": "Γ", "conduction_bottom_at": "zone-boundary point k = (0, 0.5, 1)", "least_direct_gap_eV": 4.16, "least_direct_gap_at": "zone-boundary point k = (0, 0.5, 1)", "band_gap_with_spin_orbit_eV": 3.7, "least_direct_gap_with_spin_orbit_eV": 4.12}, "ground_state": {"method": "r²SCAN", "program": "dft", "energy_above_hull_meV_per_atom": 0, "band_gap_eV": 3.36, "band_gap_with_spin_orbit_eV": 3.14, "magnetic_order": "none"}, "run_times": {"this_property": ["HSE06 single point (8 atoms, 4×4×4 k-mesh): 4 s on 16 vCPUs (AMD EPYC).", "HSE06 single point with band energies (8 atoms, 50 k-points, bands at 1 k-point): 4 s on 16 vCPUs (Intel Xeon 6975P-C).", "HSE06+SOC single point with band energies (8 atoms, 50 k-points, bands at 1 k-point): 13 s on 16 vCPUs (Intel Xeon).", "Together these used 5.6 vCPU-minutes."]}}